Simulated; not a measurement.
{"formula": "KAcSnS4", "space_group": "P2_1/m", "property": "Mössbauer parameters", "of": {"nucleus": "119Sn"}, "method": {"name": "r²SCAN+rVV10", "program": "dft", "known_error": "In our tests its isomer shifts missed 27 measured ones by 0.12 mm/s on average, and its splittings were typically a quarter off, and too large for tin(II)."}, "notes": ["The parameters are for atoms at rest. Velocities are for the γ ray of 23.87 keV. The splitting has the sign of eQVzz, for the excited level's tabulated quadrupole moment Q of −132 mb (Stone, IAEA, INDC(NDS)-0833, 2021).", "The isomer shift is against CaSnO₃ or SnO₂, from the density at the nucleus by a straight line that is fitted to the measured shifts of 27 sites. How well it ranks similar crystals hasn't been tested.", "Spin–orbit coupling is left out, which can move the gradients at and beside Sn. In our tests it moved some heavy elements' by next to nothing, and Bi's in Bi₂Se₃ by over half.", "The remaining notes are on the crystal's structure and ground state.", "The gap in r²SCAN+rVV10 is typically 20 to 30% too narrow, by our tests."], "structure": {"cell": {"a": 7.062, "b": 6.864, "c": 8.697, "beta": 107.27}, "sites": [["K", "2e", 0.2353, 0.25, 0.4356], ["Ac", "2e", 0.2666, 0.25, 0.9405], ["Sn", "2e", 0.7225, 0.25, 0.8047], ["S", "2e", 0.9205, 0.25, 0.0825], ["S", "2e", 0.9267, 0.25, 0.6349], ["S", "4f", 0.493, 0.5135, 0.7685]], "relaxed_in": "r²SCAN+rVV10", "starting_structure": "a calculated one from the Alexandria database"}, "values": {"sites": {"Sn": {"isomer_shift_mm_per_s": 1.22, "quadrupole_splitting_mm_per_s": 0.55, "Vzz_1e21_V_per_m2": -6.64, "asymmetry": 0.14, "Vzz_axis": "at 20° to its shortest bond (to S)"}}}, "ground_state": {"method": "r²SCAN+rVV10", "program": "dft", "energy_above_hull_meV_per_atom": 23, "magnetic_order": "none"}, "notes_on_the_results": {"notes": ["By Löwdin's projections, Sn's valence shell holds 1.10 s and 2.06 p electrons, of which the p orbital along the axis of Vzz holds 0.70 electrons, and the two across it 0.68 each on average. These counts move charge from anions to cations, so they compare only between sites with like neighbours, and to about 0.03 electron. In our tests an imbalance of under 0.2 electron followed the gradient poorly. In a few test crystals an s electron was worth about +3.6 mm/s of shift, and a p electron −0.4."]}, "run_times": {"this_property": ["r²SCAN+rVV10 single point with electric field gradients (14 atoms, 96 k-points): 20 s on 16 vCPUs (Intel Xeon).", "r²SCAN+rVV10 single point (14 atoms, 96 k-points): 27 s on 16 vCPUs (Intel Xeon).", "Together these used 13 vCPU-minutes."]}}